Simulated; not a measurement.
{"formula": "KSrVO4", "space_group": "Pnma", "property": "infrared spectrum", "method": {"name": "r²SCAN, from the harmonic vibrations at Γ and the Born charges", "program": "dft", "known_error": "In our tests of r²SCAN on 200 measured infrared and Raman lines of 41 crystals, half of the frequencies were within 1.6% and nine in ten within 7%, soft ones worst, but no intensity was compared with a measurement."}, "notes": ["By symmetry, the optical modes are 13Ag + 8B1g + 13B2g + 8B3g, seen in Raman spectra alone; 12B1u + 7B2u + 12B3u, seen in infrared spectra alone; and 8Au, seen in neither.", "Only a few kinds of bond are examined in naming a mode's motion, so it may also stretch others.", "The lines are at their harmonic, transverse frequencies, and a negative one is imaginary. Stability away from Γ wasn't calculated. Intensities are areas, averaged over directions and for a mole of the formula as it's written. A relative one has the largest as 100, and is null where symmetry forbids the line. Brackets give the direction of the field that is absorbed. Only the main shares of the kinetic energy are given.", "The remaining notes are on the crystal's structure and ground state.", "In a chromate or an alkali metal's vanadate, the gap in r²SCAN can be too wide, as four were by 15 to 23% in our tests."], "caution": "Some of these results are doubtful; see the notes after them.", "structure": {"cell": {"a": 7.437, "b": 5.815, "c": 9.974}, "sites": [["K", "4c", 0.1531, 0.25, 0.0782], ["Sr", "4c", -0.0007, 0.25, 0.699], ["V", "4c", 0.2234, 0.25, 0.4168], ["O", "4c", 0.3173, 0.25, 0.5742], ["O", "4c", 0.4977, 0.25, 0.0636], ["O", "8d", 0.213, 0.5076, 0.831]], "relaxed_in": "r²SCAN", "starting_structure": "a measured one from the Crystallography Open Database"}, "values": {"infrared_active_lines": 31, "strongest_line_cm-1": null, "as_calculated_for_the_unstable_structure": {"strongest_line_cm-1": 807, "its_intensity_km_per_mol": 1135, "total_intensity_km_per_mol": 4024, "highest_polar_longitudinal_frequency_cm-1": 932, "lines": [{"frequency_cm-1": -66, "symmetry": "Au", "relative_intensity": null, "raman_active": false, "kinetic_energy": "O 65%, Sr 24%"}, {"frequency_cm-1": 44, "symmetry": "B2u (∥ b)", "relative_intensity": 6, "raman_active": false, "kinetic_energy": "O 80%, Sr 17%", "motion": "turns VO₄ groups"}, {"frequency_cm-1": 52, "symmetry": "B3g", "relative_intensity": null, "raman_active": true, "kinetic_energy": "Sr 62%, O 33%"}, {"frequency_cm-1": 65, "symmetry": "B1g", "relative_intensity": null, "raman_active": true, "kinetic_energy": "Sr 68%, O 21%"}, {"frequency_cm-1": 72, "symmetry": "Ag", "relative_intensity": null, "raman_active": true, "kinetic_energy": "O 41%, Sr 39%"}, {"frequency_cm-1": 93, "symmetry": "B1u (∥ c)", "relative_intensity": 0, "raman_active": false, "kinetic_energy": "K 38%, O 29%, V 29%", "motion": "shifts VO₄ groups"}, {"frequency_cm-1": 95, "symmetry": "B3g", "relative_intensity": null, "raman_active": true, "kinetic_energy": "O 60%, K 21%"}, {"frequency_cm-1": 100, "symmetry": "Au", "relative_intensity": null, "raman_active": false, "kinetic_energy": "K 37%, Sr 27%, O 24%"}, {"frequency_cm-1": 105, "symmetry": "B1g", "relative_intensity": null, "raman_active": true, "kinetic_energy": "K 61%, O 19%"}, {"frequency_cm-1": 106, "symmetry": "Ag", "relative_intensity": null, "raman_active": true, "kinetic_energy": "Sr 55%, V 17%, O 16%"}, {"frequency_cm-1": 110, "symmetry": "B2g", "relative_intensity": null, "raman_active": true, "kinetic_energy": "K 80%, Sr 17%"}, {"frequency_cm-1": 112, "symmetry": "B3u (∥ a)", "relative_intensity": 0, "raman_active": false, "kinetic_energy": "K 62%, Sr 34%"}, {"frequency_cm-1": 116, "symmetry": "Ag", "relative_intensity": null, "raman_active": true, "kinetic_energy": "K 67%, O 15%"}, {"frequency_cm-1": 117, "symmetry": "B3g", "relative_intensity": null, "raman_active": true, "kinetic_energy": "O 56%, K 32%"}, {"frequency_cm-1": 122, "symmetry": "B2u (∥ b)", "relative_intensity": 0, "raman_active": false, "kinetic_energy": "K 61%, O 26%"}, {"frequency_cm-1": 124, "symmetry": "B1u (∥ c)", "relative_intensity": 3, "raman_active": false, "kinetic_energy": "K 81%"}, {"frequency_cm-1": 124, "symmetry": "Au", "relative_intensity": null, "raman_active": false, "kinetic_energy": "K 50%, Sr 26%, O 20%"}, {"frequency_cm-1": 125, "symmetry": "Ag", "relative_intensity": null, "raman_active": true, "kinetic_energy": "K 52%, Sr 26%"}, {"frequency_cm-1": 130, "symmetry": "B3u (∥ a)", "relative_intensity": 0, "raman_active": false, "kinetic_energy": "Sr 42%, K 39%"}, {"frequency_cm-1": 134, "symmetry": "B2g", "relative_intensity": null, "raman_active": true, "kinetic_energy": "Sr 49%, K 23%, V 17%"}, {"frequency_cm-1": 135, "symmetry": "B2g", "relative_intensity": null, "raman_active": true, "kinetic_energy": "K 35%, O 26%, V 22%"}, {"frequency_cm-1": 136, "symmetry": "B2u (∥ b)", "relative_intensity": 5, "raman_active": false, "kinetic_energy": "O 74%, K 22%", "motion": "turns VO₄ groups"}, {"frequency_cm-1": 142, "symmetry": "B3u (∥ a)", "relative_intensity": 1, "raman_active": false, "kinetic_energy": "Sr 62%, K 26%"}, {"frequency_cm-1": 143, "symmetry": "B1g", "relative_intensity": null, "raman_active": true, "kinetic_energy": "O 74%, K 20%", "motion": "turns VO₄ groups"}, {"frequency_cm-1": 144, "symmetry": "Ag", "relative_intensity": null, "raman_active": true, "kinetic_energy": "Sr 43%, O 34%"}, {"frequency_cm-1": 145, "symmetry": "Au", "relative_intensity": null, "raman_active": false, "kinetic_energy": "O 63%, Sr 21%"}, {"frequency_cm-1": 148, "symmetry": "B3g", "relative_intensity": null, "raman_active": true, "kinetic_energy": "K 41%, O 40%, V 18%"}, {"frequency_cm-1": 151, "symmetry": "B1u (∥ c)", "relative_intensity": 4, "raman_active": false, "kinetic_energy": "O 82%", "motion": "turns VO₄ groups"}, {"frequency_cm-1": 165, "symmetry": "B2g", "relative_intensity": null, "raman_active": true, "kinetic_energy": "Sr 38%, O 35%"}, {"frequency_cm-1": 167, "symmetry": "B2u (∥ b)", "relative_intensity": 14, "raman_active": false, "kinetic_energy": "O 57%, Sr 34%"}, {"frequency_cm-1": 167, "symmetry": "B1g", "relative_intensity": null, "raman_active": true, "kinetic_energy": "O 57%, K 18%"}, {"frequency_cm-1": 172, "symmetry": "B3g", "relative_intensity": null, "raman_active": true, "kinetic_energy": "O 68%, Sr 24%", "motion": "turns VO₄ groups"}, {"frequency_cm-1": 173, "symmetry": "B1u (∥ c)", "relative_intensity": 8, "raman_active": false, "kinetic_energy": "Sr 67%, O 24%"}, {"frequency_cm-1": 176, "symmetry": "B2g", "relative_intensity": null, "raman_active": true, "kinetic_energy": "O 74%, Sr 18%", "motion": "turns VO₄ groups"}, {"frequency_cm-1": 182, "symmetry": "B1u (∥ c)", "relative_intensity": 10, "raman_active": false, "kinetic_energy": "Sr 71%, O 20%"}, {"frequency_cm-1": 183, "symmetry": "B3u (∥ a)", "relative_intensity": 12, "raman_active": false, "kinetic_energy": "O 62%"}, {"frequency_cm-1": 185, "symmetry": "B1g", "relative_intensity": null, "raman_active": true, "kinetic_energy": "O 87%", "motion": "turns VO₄ groups"}, {"frequency_cm-1": 186, "symmetry": "Ag", "relative_intensity": null, "raman_active": true, "kinetic_energy": "O 61%, V 17%"}, {"frequency_cm-1": 187, "symmetry": "Au", "relative_intensity": null, "raman_active": false, "kinetic_energy": "O 90%", "motion": "turns VO₄ groups"}, {"frequency_cm-1": 190, "symmetry": "B3u (∥ a)", "relative_intensity": 0, "raman_active": false, "kinetic_energy": "O 41%, V 33%", "motion": "shifts VO₄ groups"}, {"frequency_cm-1": 192, "symmetry": "B2g", "relative_intensity": null, "raman_active": true, "kinetic_energy": "Sr 55%, O 19%"}, {"frequency_cm-1": 200, "symmetry": "Ag", "relative_intensity": null, "raman_active": true, "kinetic_energy": "K 41%, O 29%, V 17%"}, {"frequency_cm-1": 204, "symmetry": "B1u (∥ c)", "relative_intensity": 0, "raman_active": false, "kinetic_energy": "K 51%, O 27%"}, {"frequency_cm-1": 206, "symmetry": "B2g", "relative_intensity": null, "raman_active": true, "kinetic_energy": "O 41%, K 28%, V 27%", "motion": "shifts VO₄ groups"}, {"frequency_cm-1": 207, "symmetry": "B3u (∥ a)", "relative_intensity": 8, "raman_active": false, "kinetic_energy": "O 57%, K 27%"}, {"frequency_cm-1": 314, "symmetry": "Au", "relative_intensity": null, "raman_active": false, "kinetic_energy": "O 99%", "motion": "bends VO₄ groups"}, {"frequency_cm-1": 325, "symmetry": "B2u (∥ b)", "relative_intensity": 0, "raman_active": false, "kinetic_energy": "O 99%", "motion": "bends VO₄ groups"}, {"frequency_cm-1": 325, "symmetry": "B1g", "relative_intensity": null, "raman_active": true, "kinetic_energy": "O 98%", "motion": "bends VO₄ groups"}, {"frequency_cm-1": 338, "symmetry": "Ag", "relative_intensity": null, "raman_active": true, "kinetic_energy": "O 99%", "motion": "bends VO₄ groups"}, {"frequency_cm-1": 341, "symmetry": "B3u (∥ a)", "relative_intensity": 0, "raman_active": false, "kinetic_energy": "O 92%", "motion": "bends VO₄ groups"}, {"frequency_cm-1": 345, "symmetry": "B3g", "relative_intensity": null, "raman_active": true, "kinetic_energy": "O 99%", "motion": "bends VO₄ groups"}, {"frequency_cm-1": 354, "symmetry": "B1u (∥ c)", "relative_intensity": 0, "raman_active": false, "kinetic_energy": "O 90%", "motion": "bends VO₄ groups"}, {"frequency_cm-1": 358, "symmetry": "B2g", "relative_intensity": null, "raman_active": true, "kinetic_energy": "O 98%", "motion": "bends VO₄ groups"}, {"frequency_cm-1": 361, "symmetry": "Au", "relative_intensity": null, "raman_active": false, "kinetic_energy": "O 75%, V 25%", "motion": "bends VO₄ groups"}, {"frequency_cm-1": 369, "symmetry": "B2u (∥ b)", "relative_intensity": 0, "raman_active": false, "kinetic_energy": "O 74%, V 26%", "motion": "bends VO₄ groups"}, {"frequency_cm-1": 369, "symmetry": "B3u (∥ a)", "relative_intensity": 1, "raman_active": false, "kinetic_energy": "O 83%, V 16%", "motion": "bends VO₄ groups"}, {"frequency_cm-1": 380, "symmetry": "Ag", "relative_intensity": null, "raman_active": true, "kinetic_energy": "O 80%, V 20%", "motion": "bends VO₄ groups"}, {"frequency_cm-1": 384, "symmetry": "B1g", "relative_intensity": null, "raman_active": true, "kinetic_energy": "O 80%, V 18%", "motion": "bends VO₄ groups"}, {"frequency_cm-1": 385, "symmetry": "B2g", "relative_intensity": null, "raman_active": true, "kinetic_energy": "O 78%, V 21%", "motion": "bends VO₄ groups"}, {"frequency_cm-1": 393, "symmetry": "B3g", "relative_intensity": null, "raman_active": true, "kinetic_energy": "O 80%, V 20%", "motion": "bends VO₄ groups"}, {"frequency_cm-1": 393, "symmetry": "B1u (∥ c)", "relative_intensity": 1, "raman_active": false, "kinetic_energy": "O 74%, V 25%", "motion": "bends VO₄ groups"}, {"frequency_cm-1": 396, "symmetry": "B2g", "relative_intensity": null, "raman_active": true, "kinetic_energy": "O 83%", "motion": "bends VO₄ groups"}, {"frequency_cm-1": 401, "symmetry": "B3u (∥ a)", "relative_intensity": 4, "raman_active": false, "kinetic_energy": "O 77%, V 23%", "motion": "bends VO₄ groups"}, {"frequency_cm-1": 404, "symmetry": "Ag", "relative_intensity": null, "raman_active": true, "kinetic_energy": "O 80%, V 19%", "motion": "bends VO₄ groups"}, {"frequency_cm-1": 410, "symmetry": "B1u (∥ c)", "relative_intensity": 1, "raman_active": false, "kinetic_energy": "O 85%", "motion": "bends VO₄ groups"}, {"frequency_cm-1": 799, "symmetry": "Ag", "relative_intensity": null, "raman_active": true, "kinetic_energy": "O 64%, V 36%", "motion": "stretches V–O antisymmetrically"}, {"frequency_cm-1": 807, "symmetry": "B2u (∥ b)", "relative_intensity": 100, "raman_active": false, "kinetic_energy": "O 64%, V 36%", "motion": "stretches V–O antisymmetrically"}, {"frequency_cm-1": 808, "symmetry": "B3g", "relative_intensity": null, "raman_active": true, "kinetic_energy": "O 65%, V 35%", "motion": "stretches V–O antisymmetrically"}, {"frequency_cm-1": 810, "symmetry": "B1g", "relative_intensity": null, "raman_active": true, "kinetic_energy": "O 64%, V 36%", "motion": "stretches V–O antisymmetrically"}, {"frequency_cm-1": 810, "symmetry": "Au", "relative_intensity": null, "raman_active": false, "kinetic_energy": "O 65%, V 35%", "motion": "stretches V–O antisymmetrically"}, {"frequency_cm-1": 811, "symmetry": "B1u (∥ c)", "relative_intensity": 82, "raman_active": false, "kinetic_energy": "O 66%, V 34%", "motion": "stretches V–O antisymmetrically"}, {"frequency_cm-1": 826, "symmetry": "B3u (∥ a)", "relative_intensity": 58, "raman_active": false, "kinetic_energy": "O 77%, V 23%", "motion": "stretches V–O"}, {"frequency_cm-1": 831, "symmetry": "B2g", "relative_intensity": null, "raman_active": true, "kinetic_energy": "O 69%, V 31%", "motion": "stretches V–O antisymmetrically"}, {"frequency_cm-1": 847, "symmetry": "B1u (∥ c)", "relative_intensity": 8, "raman_active": false, "kinetic_energy": "O 84%, V 16%", "motion": "stretches V–O"}, {"frequency_cm-1": 859, "symmetry": "Ag", "relative_intensity": null, "raman_active": true, "kinetic_energy": "O 85%", "motion": "stretches V–O"}, {"frequency_cm-1": 867, "symmetry": "B2g", "relative_intensity": null, "raman_active": true, "kinetic_energy": "O 96%", "motion": "stretches V–O"}, {"frequency_cm-1": 877, "symmetry": "Ag", "relative_intensity": null, "raman_active": true, "kinetic_energy": "O 81%, V 19%", "motion": "stretches V–O"}, {"frequency_cm-1": 879, "symmetry": "B3u (∥ a)", "relative_intensity": 22, "raman_active": false, "kinetic_energy": "O 90%", "motion": "stretches V–O"}, {"frequency_cm-1": 889, "symmetry": "B1u (∥ c)", "relative_intensity": 0, "raman_active": false, "kinetic_energy": "O 83%, V 17%", "motion": "stretches V–O"}, {"frequency_cm-1": 890, "symmetry": "B2g", "relative_intensity": null, "raman_active": true, "kinetic_energy": "O 68%, V 32%", "motion": "stretches V–O antisymmetrically"}, {"frequency_cm-1": 906, "symmetry": "B3u (∥ a)", "relative_intensity": 0, "raman_active": false, "kinetic_energy": "O 70%, V 30%", "motion": "stretches V–O antisymmetrically"}]}}, "ground_state": {"method": "r²SCAN", "program": "dft", "energy_above_hull_meV_per_atom": 0, "magnetic_order": "none"}, "notes_on_the_results": {"notes": ["The second strongest line, at 811 cm⁻¹, is 82% as strong as the strongest, so a small error could make them change places. No line or strength counts as a value, since the structure is unstable.", "The Born charges, as means over directions and each element's atoms, are 1.19 for K, 2.72 for Sr, 3.21 for V and −1.78 for O. A line's dipole needn't follow from the mean Born charges, since their principal values run from −3.37 to −0.94 for O.", "An imaginary frequency means that in r²SCAN the crystal would distort along that vibration. Moving the atoms along the vibration at 66i cm⁻¹ would lower the space group to P2_12_12_1."]}, "run_times": {"this_property": ["r²SCAN DFPT Γ-point phonons, permittivity and Born charges with their ground state (28 atoms, 24 k-points, further k-points of its own for the field's response): 98 s on 16 vCPUs (Intel Xeon)."]}}